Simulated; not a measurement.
{"formula": "NdZnTl", "space_group": "P6_3/mmc", "property": "relaxed structure and formation energy", "method": {"name": "r²SCAN", "program": "our DFT code", "known_error": "On compounds of trivalent lanthanides with 4f in the core in our tests, it missed measured volumes by 1.5% and five formation enthalpies by 0.1 eV per atom on average. Its competing phases and elements may have used one too. Put on one zero, their energies agreed within 0.13 meV per atom in nine of ten, but about one magnetic run in fifty ended in another state."}, "notes": ["A learned potential took the relaxation's first steps, and DFT finished it. No distortion of lower symmetry was looked for, except any that an order of spins or orbitals brings, so the crystal may be unstable against one.", "The values with spin–orbit coupling rest on a further run, with no atom moved. All the others leave it out. In our tests on six compounds, our DFT code and VASP differed by 0.01 eV per atom on average in the coupling's effect on the formation energy. The coupling's change in the states at the Fermi level is from a coarse mesh of k-points, which in our tests left it up to 0.06 per eV per atom off.", "The hull is built from a list of measured and predicted phases of these elements, in the same method. Most of those were relaxed by a learned potential and then loosely by DFT, which in a few left the potential's cell as it was.", "The states at the Fermi level are averaged over about 0.1 eV.", "The formation energy is relative to double hcp Nd, hcp Zn and hcp Tl.", "A real form can lie above another if it is made at high pressure or temperature. DFT can also misrank two forms, as r²SCAN puts rutile above anatase, and hcp Co above bcc.", "Nd is calculated as trivalent, with its 4f electrons held in the core, so their moment and levels are left out. Its PAW file is pslibrary's, regenerated with an added f projector that was set by agreement with VASP.", "Holding 4f in the core leaves false steps in formation energy from one lanthanide to the next. The energy above the hull mostly cancels these steps. A frozen 4f shell overstates the lanthanides' contraction. In our r²SCAN tests against measured cells, insulators' volumes were typically 2% too large with Pr or Nd and 1 to 2% too small with Dy to Tm, against 0.5% too large with Y, La or Lu.", "Its values with spin–orbit coupling are our DFT code's without it, plus the changes that VASP finds in r²SCAN, since our DFT code can't add it with our PAW files that hold 4f electrons in the core."], "structure": {"cell": {"a": 4.698, "c": 7.753}, "sites": [["Nd", "2a", 0, 0, 0], ["Zn", "2c", "1/3", "2/3", 0.25], ["Tl", "2d", "1/3", "2/3", 0.75]], "relaxed_in": "r²SCAN", "before_relaxation": {"source": "a calculated one from the Materials Project", "space_group": "P6_3/mmc", "cell": {"a": 4.71, "c": 7.709}, "sites": [["Nd", "2a", 0, 0, 0], ["Zn", "2c", "1/3", "2/3", 0.25], ["Tl", "2d", "1/3", "2/3", 0.75]]}}, "values": {"formation_energy_eV_per_atom": -0.44, "energy_above_hull_meV_per_atom": 43, "band_gap_eV": 0.0, "states_at_fermi_level_per_eV_per_atom": 0.4, "unenhanced_sommerfeld_coefficient_mJ_per_K2_per_mol_of_atoms": 0.95, "density_g_per_cm3": 9.28, "volume_Å3_per_atom": 24.7, "magnetic_order_without_4f_moments": "none", "formation_energy_with_spin_orbit_eV_per_atom": -0.468, "band_gap_with_spin_orbit_eV": 0.0, "states_at_fermi_level_with_spin_orbit_per_eV_per_atom": 0.4, "dimensions_of_bonding": 3, "is_polar": false, "nearest_neighbours_Å": {"Zn–Tl": 2.71, "Nd–Zn": 3.33}, "neighbours": {"Nd": "6 Zn at 3.33 Å, 6 Tl at 3.33 Å and 2 Nd at 3.88 Å", "Zn": "3 Tl at 2.71 Å and 6 Nd at 3.33 Å", "Tl": "3 Zn at 2.71 Å and 6 Nd at 3.33 Å"}, "lowest_mixture_of_other_formulas": [{"formula": "Nd3Tl5", "space_group": "Cmcm", "share_of_atoms": 0.533, "formation_energy_eV_per_atom": -0.501, "structure_is_from": "the Materials Project"}, {"formula": "NdZn2", "space_group": "Imma", "share_of_atoms": 0.3, "formation_energy_eV_per_atom": -0.409, "structure_is_from": "the Materials Project"}, {"formula": "NdZn4", "space_group": "Cmcm", "share_of_atoms": 0.167, "formation_energy_eV_per_atom": -0.375, "structure_is_by_analogy": true}], "energy_above_that_mixture_meV_per_atom": 12}, "notes_on_the_results": {"notes": ["The crystal lies 43 meV per atom above another structure of this formula, one from OQMD in space group P6_3mc. That structure has a formation energy of −0.483 eV per atom and 24.6 Å³ per atom, and is listed with 6 atoms in its primitive cell. On its own mesh of k-points, that structure's gap is zero in r²SCAN.", "The relaxed crystal is itself among the listed phases, one from the Materials Project, and the Materials Project or the COD lists a sample in its space group.", "No lower state came from starting with parallel or opposed spins."]}, "run_times": {"relaxation_and_ground_state": ["Our DFT code, r²SCAN single point, 9 runs: from 7 s (6 atoms, 384 k-points, light settings) to 19 s (12 atoms, 192 k-points, spin-polarised, light settings) on 4 vCPUs (AMD EPYC), summing to 1.8 min.", "Our DFT code, r²SCAN single point, 2 runs (12 atoms, 160 k-points, spin-polarised, light settings): 9 to 13 s each on 16 vCPUs (AMD EPYC).", "Our DFT code, r²SCAN relaxation (6 atoms, 320 k-points, 4 steps): 11 s on 4 vCPUs (AMD EPYC).", "Our DFT code, r²SCAN relaxation (6 atoms, 847 k-points, 5 steps): 13 s on 16 vCPUs (AMD EPYC).", "Our DFT code, r²SCAN single point with band energies (6 atoms, 405 k-points, bands at 138 k-points): 20 s on 4 vCPUs (AMD EPYC)."]}}